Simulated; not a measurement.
{"title": "Al in place of Ga, by its depth in GaN(11-20)", "sort": "surface segregation", "process": "epitaxy on GaN from the vapour, or its doping, pretreatment or contamination", "equation": "Al (deep) + Ga (shallow) → Al (shallow) + Ga (deep)", "surface": "GaN(11-20): the unreconstructed a-plane. It is clean.", "series": [{"series": "surface segregation, as the face changes (dopant: Al; its sublattice: cation sites; crystal: GaN; cover: none)", "what_changes": "the face", "here": "(11-20)"}, {"series": "surface segregation, as the dopant changes (its sublattice: cation sites; crystal: GaN; face: (11-20); cover: none)", "what_changes": "the dopant", "here": "Al"}], "method": {"slab": "The slab has 8 atomic layers, and was built at the bulk's r²SCAN+rVV10 lattice constants. Its lowest layer is held, as is the underside's ending of H. The top's reconstruction and cover were chosen, and weren't tested against others. The dopant was relaxed from the lattice's sites. No other form, such as an interstitial, was searched for. For this record DFT relaxed all but the 32 held atoms of the slab's 144 (AlGa₆₃N₆₄H₁₆), in a periodic cell of 11.01 by 10.35 Å at 90° (1.14 nm²) that is 25 Å high.", "dft": "Plane-wave PAW DFT in our DFT code, with a cutoff of 510 eV (around which the plane waves fade out), a 2×2 mesh of k-points shifted from Γ by 0.5 and 0.5 of a step, Gaussian smearing of 0.02 eV and a dipole correction. Structures were converged on r²SCAN+rVV10's own forces, to 0.03 eV/Å unless a doubt says otherwise, by our optimiser, in which a learned potential only chooses the next point. Each energy is then a single point with a search for lower electronic states, magnetic ones included. The values in HSE06-D3(BJ), rev-vdW-DF2, RPBE and ωB97M-V are such single points on r²SCAN+rVV10's structures, and not those methods' own minima or saddles. RPBE has no dispersion term, so can put a state that dispersion binds, as it does a large adsorbed molecule, far too high.", "search": "Each slab was relaxed by DFT from the built lattice, with no search for rebuilt forms, so a lower form may exist."}, "known_errors": ["This sort of step missed our check against measurements. Against 6 measured segregation enthalpies on Si(001) and Ge(001), r²SCAN+rVV10 was off by 0.29 eV on average (53% of their mean size), and too low in 4. On the same structures the error was 0.30 eV (53%) in HSE06-D3(BJ), 0.26 eV (47%) in rev-vdW-DF2, 0.28 eV (51%) in RPBE. Of 9 differences over 0.3 eV between those cases, r²SCAN+rVV10 had the right sign in 8, and was off by 0.39 eV (72%) on average. The references are all one laboratory's, from growth that may not have reached equilibrium, and no compound was checked.", "On our structures, mostly of non-metals, VASP's single points repeated 133 of r²SCAN+rVV10's barriers to 0.008 eV on average (1% of their mean size), and 159 reaction energies to 0.012 eV (1%). A finer k-mesh moved such values by under 0.01 eV on average (under 1%), and by 0.17 eV at most.", "Segregation energies can depend more on the k-mesh than that average, where the dopant gives a carrier. A dopant can also give its carrier to the surface's own states, and its energy then needn't have levelled off by the deep reference's layer.", "Energies are electronic ones, extrapolated to no smearing, with no zero-point, thermal or entropy terms and no spin–orbit coupling. They hold for this slab and coverage, and the slab's size wasn't varied for this case."], "values": [{"quantity": "segregation energy to the top atomic layer", "definition": "The neutral slab's energy with the Al atom there, less that with it in the fifth atomic layer, so it's negative where the shallower site is favoured. There is one Al atom to 114 Å² of the face, so neither state is the dilute bulk's.", "eV": {"r²SCAN+rVV10": 0.29, "HSE06-D3(BJ)": 0.31, "rev-vdW-DF2": 0.34, "RPBE": 0.39, "ωB97M-V": 0.26}, "agreement": "The slab's 4 methods with dispersion agree on the sign, and span 0.08 eV, or 28% of r²SCAN+rVV10's value. RPBE, without dispersion, has the same sign as r²SCAN+rVV10."}, {"quantity": "segregation energy to the second atomic layer", "definition": "As for the value before, at this site.", "eV": {"r²SCAN+rVV10": -0.04, "HSE06-D3(BJ)": -0.04, "rev-vdW-DF2": -0.03, "RPBE": -0.01, "ωB97M-V": -0.05}, "agreement": "The slab's 4 methods with dispersion agree on the sign, and span 0.02 eV."}, {"quantity": "segregation energy to the third atomic layer", "definition": "As for the value before, at this site.", "eV": {"r²SCAN+rVV10": 0.03, "HSE06-D3(BJ)": 0.03, "rev-vdW-DF2": 0.03, "RPBE": 0.02, "ωB97M-V": 0.03}, "agreement": "The slab's 4 methods with dispersion agree on the sign, and span 0.00 eV."}, {"quantity": "segregation energy to the fourth atomic layer", "definition": "As for the value before, at this site.", "eV": {"r²SCAN+rVV10": -0.01, "HSE06-D3(BJ)": -0.01, "rev-vdW-DF2": -0.01, "RPBE": -0.01, "ωB97M-V": -0.01}, "agreement": "The slab's 4 methods with dispersion agree on the sign, and span 0.00 eV."}], "states": {"about": "All of these are r²SCAN+rVV10's, unless a key names another method. An atom's number is its place in the cell, and a bonded neighbour is any atom within about 1.3 times the sum of the covalent radii, which at a saddle can be a mere contact. A slab's gap and edges are those of the whole thin slab at its k-points, surface states and underside included, so they aren't the material's own. Those points omit Γ, so they can overstate even the slab's gap, and serve only to compare states. The dipole is the whole cell's, and is positive where its positive end is on top.", "each": [{"state": "Al in the top atomic layer", "formula": "AlGa₆₃N₆₄H₁₆", "forms_relaxed_by_dft": 1, "bonded_neighbours_Å": {"Al10": "N12 1.78, N7 1.80, N24 1.86"}, "bader_charges_e": {"Al10": 2.44}, "gap_eV": {"r²SCAN+rVV10": 3.07, "HSE06-D3(BJ)": 3.92}, "band_edges_from_the_vacuum_eV": {"r²SCAN+rVV10": {"highest_filled": -6.16, "lowest_empty": -3.08}, "HSE06-D3(BJ)": {"highest_filled": -6.58, "lowest_empty": -2.67}}, "dipole_e_Å": 0.06, "positions_Å": "N7 4.63 4.55 18.38; Al10 6.25 5.30 18.18; N12 6.42 7.07 18.38; N24 7.32 4.57 16.86"}, {"state": "Al in the second atomic layer", "formula": "AlGa₆₃N₆₄H₁₆", "forms_relaxed_by_dft": 1, "bonded_neighbours_Å": {"Al22": "N4 1.85, N20 1.88, N24 1.90, N36 1.92"}, "bader_charges_e": {"Al22": 2.5}, "gap_eV": {"r²SCAN+rVV10": 3.08, "HSE06-D3(BJ)": 3.92}, "band_edges_from_the_vacuum_eV": {"r²SCAN+rVV10": {"highest_filled": -6.2, "lowest_empty": -3.12}, "HSE06-D3(BJ)": {"highest_filled": -6.62, "lowest_empty": -2.69}}, "dipole_e_Å": 0.03, "positions_Å": "N4 6.44 1.97 18.34; N20 9.13 1.98 16.82; Al22 7.35 2.60 16.85; N24 7.34 4.50 16.82; N36 6.45 1.99 15.27"}, {"state": "Al in the third atomic layer", "formula": "AlGa₆₃N₆₄H₁₆", "forms_relaxed_by_dft": 1, "bonded_neighbours_Å": {"Al42": "N56 1.89, N39 1.90, N44 1.90, N24 1.91"}, "bader_charges_e": {"Al42": 2.49}, "gap_eV": {"r²SCAN+rVV10": 3.07, "HSE06-D3(BJ)": 3.91}, "band_edges_from_the_vacuum_eV": {"r²SCAN+rVV10": {"highest_filled": -6.21, "lowest_empty": -3.14}, "HSE06-D3(BJ)": {"highest_filled": -6.63, "lowest_empty": -2.71}}, "dipole_e_Å": 0.03, "positions_Å": "N24 7.31 4.57 16.78; N39 4.62 4.58 15.23; Al42 6.42 5.20 15.21; N44 6.43 7.10 15.23; N56 7.31 4.58 13.67"}, {"state": "Al in the fourth atomic layer", "formula": "AlGa₆₃N₆₄H₁₆", "forms_relaxed_by_dft": 1, "bonded_neighbours_Å": {"Al54": "N36 1.89, N68 1.89, N52 1.89, N56 1.90"}, "bader_charges_e": {"Al54": 2.5}, "gap_eV": {"r²SCAN+rVV10": 3.06, "HSE06-D3(BJ)": 3.91}, "band_edges_from_the_vacuum_eV": {"r²SCAN+rVV10": {"highest_filled": -6.2, "lowest_empty": -3.14}, "HSE06-D3(BJ)": {"highest_filled": -6.62, "lowest_empty": -2.71}}, "dipole_e_Å": 0.03, "positions_Å": "N36 6.45 1.99 15.19; N52 9.13 1.99 13.63; Al54 7.34 2.61 13.64; N56 7.34 4.51 13.63; N68 6.45 1.99 12.09"}, {"state": "Al in the fifth atomic layer", "formula": "AlGa₆₃N₆₄H₁₆", "forms_relaxed_by_dft": 1, "bonded_neighbours_Å": {"Al74": "N71 1.89, N56 1.89, N88 1.89, N76 1.90"}, "bader_charges_e": {"Al74": 2.5}, "gap_eV": {"r²SCAN+rVV10": 3.06, "HSE06-D3(BJ)": 3.91}, "band_edges_from_the_vacuum_eV": {"r²SCAN+rVV10": {"highest_filled": -6.21, "lowest_empty": -3.15}, "HSE06-D3(BJ)": {"highest_filled": -6.63, "lowest_empty": -2.72}}, "dipole_e_Å": 0.03, "positions_Å": "N56 7.31 4.58 13.59; N71 4.63 4.58 12.05; Al74 6.42 5.20 12.04; N76 6.42 7.10 12.05; N88 7.31 4.58 10.49"}]}, "run_times": ["r²SCAN+rVV10 relaxation in our DFT code, with the learned potential PET-MAD choosing the steps, 5 runs (144 atoms): 91 to 623 s each on 16 vCPUs (AMD EPYC, Intel Xeon).", "r²SCAN+rVV10 single point in our DFT code, with a search for lower electronic states, 5 runs (144 atoms): 203 to 350 s each on 16 vCPUs (AMD EPYC 9755, Intel Xeon).", "rev-vdW-DF2 single point in our DFT code, with a search for lower electronic states, 5 runs (144 atoms): 80 to 246 s each on 16 vCPUs (AMD EPYC, Intel Xeon).", "RPBE single point in our DFT code, with a search for lower electronic states, 5 runs (144 atoms): 84 to 261 s each on 16 vCPUs (AMD EPYC, Intel Xeon).", "HSE06-D3(BJ) single point in our DFT code, with a search for lower electronic states, 5 runs (144 atoms): 717 to 1,047 s each on 16 vCPUs (AMD EPYC).", "ωB97M-V single point in our DFT code, with a search for lower electronic states, 5 runs (144 atoms): 2,764 to 6,869 s each on 16 vCPUs (AMD EPYC, AMD EPYC 9755, Intel Xeon 6975P-C)."]}